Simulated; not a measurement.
{"formula": "CrV3O10", "space_group": "P-4m2", "property": "orbital make-up of the electronic states", "method": {"name": "r²SCAN+U+rVV10 (U = 1 eV on Cr and 1 eV on V), with Löwdin's projections of the states", "program": "our DFT code", "known_error": "In our tests on eleven compounds of Cr to Ni, VASP's U, which acts on other orbitals than our DFT code's, gave the d states 1 to 9 points more of the valence edge, in one made the lowest empty state another band's, and moved the d states' centre up by up to 0.4 eV and the anion's p down by up to 0.6 in the five where those were compared, while another choice of orbitals often changes a share by 10 to 60% of itself."}, "notes": ["Our DFT code projects the states on free atoms' orbitals, made orthogonal by Löwdin's method, and our own script averages over energy, so counts and shares are approximate.", "A shell's centre is the mean energy of the middle 80% of its filled states, over all its element's atoms, and its marks are the means around their 10% and 90% points. Its count includes its share of the bonds, so a formally empty shell has one too.", "What a shell has below the lowest energy that is counted, as in the 2s bands of N, O and F, is left out, so its count can be short.", "Energies are from the Fermi level, and states are counted down to −12 eV. A shell may have gaps between its marks, so its centre is a mean and needn't be a level. Weight in a distant band can pull a mark far out, and the centre too.", "The U lowers the filled states of the shell that it acts on and raises the empty ones, so these figures depend on its size.", "Densities of states are of both spins, and are converged to about 5%, except beside narrow peaks and in dips. Those at the Fermi level are averaged over about 0.1 eV, so beside a steep edge they take in its tail.", "The rest of the states lies in shells that aren't named, such as most elements' outer s, or in no orbital, as between the atoms. Most metals' empty p shells aren't projected on, so their neighbours' counts and shares take in part of that weight.", "The remaining notes are on the crystal's structure and ground state.", "r²SCAN+U+rVV10 can choose the wrong magnetic order, or give one to a crystal that really has none."], "caution": "The crystal's structure or ground state is in some doubt; see the notes after the results.", "values": {"filled_shells": {"Cr 3d": {"electrons_per_atom": 3.9, "centre_eV": -5.35, "lower_mark_eV": -6.6, "upper_mark_eV": -2.0}, "V 3d": {"electrons_per_atom": 2.9, "centre_eV": -5.08, "lower_mark_eV": -6.2, "upper_mark_eV": -2.8}, "O 2p": {"electrons_per_atom": 4.7, "centre_eV": -4.23, "lower_mark_eV": -6.2, "upper_mark_eV": -2.3}}, "states_at_the_fermi_level_per_eV_per_atom": 0.22, "mean_states_per_eV_per_atom_in_ranges_from_the_fermi_level": {"−1.5 to 0 eV": 0.053, "−0.3 to 0 eV": 0.17, "0 to 0.3 eV": 0.19, "0 to 1.5 eV": 0.34}, "shares_at_the_fermi_level_percent": {"Cr 3d": 36, "O 2p": 32, "V 3d": 28, "the rest": 4}, "states_at_the_fermi_level_per_eV_per_atom_of_its_element": {"Cr 3d": 1.08, "V 3d": 0.29, "O 2p": 0.095}}, "structure": {"cell": {"a": 6.481, "c": 4.084}, "sites": [["Cr", "1a", 0, 0, 0], ["V", "1b", 0.5, 0.5, 0], ["V", "2g", 0, 0.5, 0.1415], ["O", "2g", 0, 0.5, 0.7526], ["O", "4j", 0.2114, 0, 0.7663], ["O", "4k", 0.2821, 0.5, 0.2365]], "relaxed_in": "r²SCAN+U+rVV10 (U = 1 eV on Cr and 1 eV on V)", "starting_structure": "a calculated one from the Alexandria database"}, "ground_state": {"method": "r²SCAN+U+rVV10", "program": "our DFT code", "energy_above_hull_meV_per_atom": 84, "magnetic_order": "ferromagnetic"}, "notes_on_the_results": {"notes": ["Within 1.5 eV of the Fermi level the density of states, per eV and atom and averaged over about 0.1 eV, is highest (0.86) at the upper end of that range. Unaveraged, it is under 0.002, as in a gap or a very light band, from about −1.33 to −0.63 eV.", "The remaining notes are on the crystal's structure and ground state.", "Another structure of this formula, one from the Materials Project in space group I-42m, lies 13 meV per atom below the crystal.", "The Cr ions lie on a symmetry axis and, by a rough count from the net moment, may have their d level partly filled. Uniform strains that split it led to no clearly lower state, but no run started from a Jahn–Teller distortion that alternates from ion to ion. So r²SCAN+U+rVV10 could have missed a gap that needs such a distortion, or an order of the orbitals or charges.", "The electrons with a U may settle in several states, and this is the lowest that a search found in this cell.", "The ground state's Fermi level lies about 0.6 eV above a gap of about 0.7 eV, with 1 electron between them for every 14 atoms.", "The crystal comes out as a metal with its U, which suits insulators: a U favours moments, and an order of charges or orbitals that would open a gap can be missed."]}, "run_times": {"this_property": ["Our DFT code, r²SCAN+U+rVV10 single point with density of states (14 atoms, 324 k-points, 1,600-point k-mesh for the density of states, spin-polarised): 67 s on 16 vCPUs (AMD EPYC)."]}}